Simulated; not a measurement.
{"formula": "BaAgF6", "space_group": "P-1", "property": "refractive index and optical absorption", "method": {"name": "r²SCAN by independent particles, moved to HSE06's gap, without excitons, local fields, phonons or spin–orbit coupling", "program": "dft", "known_error": "We have no test on magnets, and in our tests on 54 other crystals with direct gaps over 1.2 eV, it missed the refractive index measured below the gap by 3% on average."}, "notes": ["The onsets share the error of HSE06's gap. We have no test on such magnets, and in our tests on 44 magnetic insulators of 3d metals HSE06 missed the measured gap by 0.7 eV on average.", "The remaining notes are on the crystal's structure and ground state.", "r²SCAN can choose the wrong magnetic order, or give one to a crystal that really has none."], "caution": "Some of these results are doubtful; see the notes after them.", "values": {"refractive_index_at_long_wavelengths": 1.92, "electronic_permittivity": 3.7, "refractive_index_at_589_nm": 2.12, "refractive_index_at_589_nm_by_polarisation": {"at 44° from c": 1.98, "at 16° from a": 2.03, "at 47° from c": 2.32}, "birefringence_at_long_wavelengths": 0.168, "birefringence_at_589_nm": 0.34, "abbe_number": null, "onset_of_direct_absorption_at_1_per_μm_eV": 2.26, "onset_above_band_gap_eV": 0.07, "onset_of_direct_absorption_at_10_per_μm_eV": 2.6, "direct_absorption_at_589_nm_per_μm": 0, "efficiency_of_an_ideal_solar_cell_0.5_μm_thick_by_direct_absorption_percent": 9.7}, "structure": {"cell": {"a": 4.714, "b": 4.982, "c": 5.074, "alpha": 96.58, "beta": 98.62, "gamma": 98.28}, "sites": [["Ag", "1a", 0, 0, 0], ["Ba", "1h", 0.5, 0.5, 0.5], ["F", "2i", 0.067, 0.7573, 0.6559], ["F", "2i", 0.2308, 0.3328, 0.9407], ["F", "2i", 0.3413, 0.9388, 0.2304]], "relaxed_in": "r²SCAN", "starting_structure": "a calculated one from the Open Quantum Materials Database"}, "ground_state": {"method": "r²SCAN", "program": "dft", "energy_above_hull_meV_per_atom": 0, "magnetic_order": "antiferromagnetic"}, "notes_on_the_results": {"notes": ["Every transition is moved up by 1.47 eV, which makes the least direct gap 2.26 eV, as in HSE06. The band gap in HSE06 is 2.18 eV, and without phonons nothing is absorbed between the two.", "The transition across r²SCAN's least direct gap is forbidden or nearly so: its Kane energy 2|p|²/m is under 0.01 eV. No transition at that point up to 3.0 eV higher has a mean Kane energy of 1 eV.", "Some polarisation reaches 1 per μm at 2.26 eV, and at 2.58 eV all of them do, a spread of 0.32 eV. The first polarisation lies at 43° from c and the last at 42° from b, 43° apart. In between, the strongest absorption falls back to 0.00 per μm, at 2.48 eV.", "Up to 9 eV, the mean ε₂, smoothed by 0.1 eV, has peaks of 2.4 at 2.7 eV, 5.6 at 4.0 eV and 7.7 at 6.0 eV.", "The mean index rises by 0.5155 from 656 to 486 nm, for an Abbe number of 2.2, which doesn't count, since the crystal absorbs at or near those wavelengths.", "Sunlight (AM1.5G) offers 10.9 mA/cm² above the band gap of 2.18 eV, of which a film 500 nm thick on a mirror, with no reflection at its front, absorbs 5.7 by direct transitions. With only the radiative loss of a perfect absorber with that gap, a film's efficiency would be 9.7%. That is as uncertain as the absorption near the edge.", "The shift exceeds the gap that it corrects, so the strength of the absorption near the edge is uncertain. Where that absorption is strong, the index is uncertain too, even at long wavelengths. In a magnet one shift for all transitions is crude, and those within an ion's own shell, which colour many such crystals, are missing.", "The remaining notes are on the crystal's structure and ground state.", "Without a U, the gap in r²SCAN of a compound with moments on an open d shell can be several times too narrow."]}, "run_times": {"this_property": ["HSE06 single point with band energies (16 atoms, 32 k-points, bands at 8 k-points, spin-polarised): 47 s on 16 vCPUs (AMD EPYC).", "r²SCAN single point with independent-particle optics, 2 runs (16 atoms, 180 k-points, spin-polarised): 42 s (1 k-point for the optics, 32 empty bands) and 19 min (60 empty bands, k·p interpolation between the k-points) on 16 vCPUs (AMD EPYC).", "Together these used 5.6 vCPU-hours."]}}